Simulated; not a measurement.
{"formula": "SrAgO2", "space_group": "C2/m", "property": "lattice thermal conductivity", "of": {"temperature_K": 300}, "method": {"name": "the phonons' Boltzmann equation with three-phonon, four-phonon and isotope scattering, and wave-like tunnelling between branches, on forces from r²SCAN", "program": "The DFT code, phono3py 4.13 and FourPhonon 1.3, with our own scripts for the force constants", "known_error": "In our test of r²SCAN near 300 K on 44 crystals that are bonded in three dimensions, it lay typically 13% above single crystals' measured values and 50% above polycrystals', and one in ten was off by a factor of 2."}, "notes": ["The crystal is taken as perfectly ordered, and any mixing of its elements on one kind of site, as in a solid solution, would usually lower the conductivity, and greatly if their masses differ widely.", "The conductivity is a mean over directions, for the perfect lattice as it is at 0 K, whether or not that survives to this temperature.", "The force constants were fitted to the forces in 178 randomly displaced supercells, with Born charges found by perturbation theory with r²SCAN.", "The strongest bonds set the cubic forces' share, which says little of a loosely held atom.", "The carriers' medians are weighted by the heat that each mode carries, and that of the free path needn't be the product of the other two. These medians follow whichever modes still carry the heat, so more scattering can raise them.", "Branches are counted from the lowest at each wavevector.", "The phonons' mesh has 1,050 wavevectors, and a listed mode's share of the heat is that of all its equivalent wavevectors together. The modes nearest Γ also stand for the longer waves that the mesh misses, so their shares, and those of the lowest frequencies, depend on the mesh.", "Tunnelling between branches is in the conductivity, and is left out of the shares of the heat and of the medians.", "An element's sites are numbered in the order in which the structure lists them.", "Wavevectors q are in the reciprocal axes of the conventional cell."], "structure": {"cell": {"a": 7.23, "b": 9.511, "c": 3.586, "beta": 90.76}, "sites": [["Ag", "2a", 0, 0, 0], ["Ag", "2b", 0, 0.5, 0], ["Sr", "4f", 0.25, 0.25, 0.5], ["O", "4g", 0, 0.2168, 0], ["O", "4i", 0.2488, 0, 0.2821]], "relaxed_in": "r²SCAN", "starting_structure": "a calculated one from the Materials Project"}, "values": {"conductivity_W_per_m_K": 5.5, "conductivity_by_axis_W_per_m_K": {"a": 6.5, "b": 5.1, "c": 5.0}, "isotopically_pure_conductivity_W_per_m_K": 5.6, "conductivity_in_100_nm_grains_W_per_m_K": 4.0, "conductivity_by_axis_within_one_100_nm_grain_W_per_m_K": {"a": 4.8, "b": 3.6, "c": 3.7}, "frequency_below_which_heat_is_carried_in_100_nm_grains_cm-1": {"50%": 78, "90%": 285}, "percent_of_heat_by_the_lowest_three_branches_in_100_nm_grains": 50, "lattice_thermal_diffusivity_mm2_per_s": 2.4, "isochoric_heat_capacity_MJ_per_m3_K": 2.32, "heat_carriers": {"median_free_path_nm": 18, "median_speed_km_per_s": 2.0, "median_lifetime_ps": 11, "percent_of_heat_capacity_that_carries_half_the_heat": 2.5}, "frequency_below_which_heat_is_carried_cm-1": {"50%": 57, "90%": 167}, "percent_of_heat_by_frequency_cm-1": {"0 to 50": 42, "50 to 100": 30, "100 to 150": 15, "150 to 200": 5, "200 to 250": 0, "250 to 300": 1, "300 to 350": 3, "over 350": 4}, "percent_of_heat_by_branch": {"1": 21, "2": 22, "3": 19, "4": 6, "5": 4, "6": 4, "7 to 24": 24}, "modes_that_carry_the_most_heat": [{"branch": 3, "at": "q = (0, 0, 1/15)", "equivalent_wavevectors": 2, "frequency_cm-1": 27, "speed_km_per_s": 4.1, "lifetime_ps": 80, "percent_of_heat": 2.7}, {"branch": 1, "at": "q = (1/7, 0, 0)", "equivalent_wavevectors": 2, "frequency_cm-1": 17, "speed_km_per_s": 2.6, "lifetime_ps": 150, "percent_of_heat": 2.3}, {"branch": 3, "at": "q = (1/7, 0, 0)", "equivalent_wavevectors": 2, "frequency_cm-1": 30, "speed_km_per_s": 4.4, "lifetime_ps": 51, "percent_of_heat": 2.2}, {"branch": 2, "at": "q = (0, 1/5, 0)", "equivalent_wavevectors": 2, "frequency_cm-1": 19, "speed_km_per_s": 2.7, "lifetime_ps": 120, "percent_of_heat": 2.1}, {"branch": 3, "at": "q = (1/7, 1/5, 0)", "equivalent_wavevectors": 4, "frequency_cm-1": 47, "speed_km_per_s": 4.5, "lifetime_ps": 21, "percent_of_heat": 1.7}, {"branch": 3, "at": "q = (0, 1/5, 1/15)", "equivalent_wavevectors": 4, "frequency_cm-1": 42, "speed_km_per_s": 4.2, "lifetime_ps": 21, "percent_of_heat": 1.5}, {"branch": 1, "at": "q = (0, 1/5, 0)", "equivalent_wavevectors": 2, "frequency_cm-1": 14, "speed_km_per_s": 2.0, "lifetime_ps": 150, "percent_of_heat": 1.4}, {"branch": 1, "at": "q = (0, 0, 1/15)", "equivalent_wavevectors": 2, "frequency_cm-1": 13, "speed_km_per_s": 2.1, "lifetime_ps": 150, "percent_of_heat": 1.4}], "heat_capacity_weighted_anharmonic_linewidth_percent_of_frequency": 1.9, "cubic_forces_at_classical_thermal_displacements_percent_of_harmonic": 21, "four_phonon_percent_of_heat_carrying_phonons_scattering": 8, "tunnelling_percent_of_conductivity": 4}, "ground_state": {"method": "r²SCAN", "program": "dft", "energy_above_hull_meV_per_atom": 14, "magnetic_order": "none"}, "notes_on_the_results": {"notes": ["The conductivity would be 9% higher without four-phonon scattering, and 1% lower in the relaxation-time approximation.", "Our own correction for the longest sound waves, which phono3py's mesh samples poorly, gives 11% of the conductivity.", "The grains' walls are taken to scatter every phonon. The conductivity in grains includes 0.20 W/(m K) of tunnelling, which was calculated again with the walls' scattering added to the modes' widths. The values by axis within one grain include tunnelling.", "Tunnelling isn't calculated again for the mean values without four-phonon scattering and with one isotope of each element, but is held at 0.20 W/(m K).", "By the fitted force constants, the lowest optical mode at Γ is 61 cm⁻¹, with 57% of its kinetic energy on Sr, 28% on Ag (23% on Ag2) and 15% on O (13% on O2); and the lowest mode of the waves that double the cell, at q = (1, 0, 1/2), is 43 cm⁻¹, moving the atoms mostly along c, with 80% of its kinetic energy on Ag (71% on Ag2) and 13% on Sr. A mode can be low because its atoms are heavy, so these shares needn't show which atom is held most loosely.", "A separate calculation of its harmonic spectrum, by frozen waves, found no imaginary mode at its own wavevectors.", "The remaining notes are on the crystal's structure and ground state.", "The crystal lies 14 meV per atom above another structure of this formula, one built by analogy with a form of CaAgO₂, in space group P4/mmm.", "At its size, the gap in r²SCAN is typically 20 to 40% too narrow, by our tests, and can be under half the real one."]}, "run_times": {"this_property": ["Drawing of randomly displaced supercells: 1 s on 4 vCPUs (AMD EPYC).", "r²SCAN single point, 130 runs: from 18 s (24 atoms, 18 k-points) to 82 s (40 atoms, 10 k-points) on 4 vCPUs (Intel Xeon), summing to 73 min.", "r²SCAN single point, 52 runs: from 8 s (40 atoms, 12 k-points) to 51 s (40 atoms, 32 k-points) on 16 vCPUs, summing to 13 min.", "r²SCAN DFPT permittivity and Born charges with their ground state (8 atoms, 216 k-points, 864-point k-mesh for the density and further k-points of its own for the field's response): 1.9 min on 16 vCPUs (Intel Xeon).", "phono3py and FourPhonon, phonon Boltzmann transport with three-phonon scattering and randomly sampled four-phonon processes, after a fit of force constants to given forces (8 atoms, 1,050 three-phonon q-points): 5.1 min on 16 vCPUs (AMD EPYC).", "Together these used 10 vCPU-hours."]}}